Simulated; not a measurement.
{"fragment": "CH2CH2OH", "formula": "C2H5O", "face": "Ir(111)", "about": "Part of a network of reactions for the thermal atomic layer deposition of Ir on itself. The slab was cut from the crystal at rev-vdW-DF2's lattice (a = 3.859 Å), and is 11.1 Å thick, with its lowest 67% of atoms held. In rev-vdW-DF2's tests of this slab with Cl, CO and an adatom, a finer k-mesh than the energies' moved an energy of adsorption by up to 0.02 eV (1.0%), a wider cell (where the site was the same) by 0.05 eV (2.3%), and more held layers by 0.06 eV (2.9%), where the percentages are of those energies' mean size.", "method": "Plane-wave PAW DFT. rev-vdW-DF2 made the structures and vibrations, from starts that learned potentials proposed, and r²SCAN+rVV10, optB88-vdW and RPBE are single points on those structures. optB88-vdW is close kin to rev-vdW-DF2, so their agreement shows little, and RPBE has no dispersion, so it binds large fragments too weakly. A star marks what is adsorbed. Each fragment is alone in its cell on a clean face, where a film that grows is crowded and rough. Energies are electronic, with no zero-point energy unless they say so. The slab is Ir96, with its lowest 64 atoms held, in a cell of 1.03 nm² by 30 Å, with a dipole correction. Its k-mesh is 2×2 shifted for structures and 3×3 shifted for energies, which are extrapolated from a Gaussian smearing of 0.2 eV. Each energy had a search for lower electronic states. rev-vdW-DF2's also tested for a magnet, and the other methods have spin only where it found one. Free molecules and solids were relaxed in rev-vdW-DF2 too, in cells and meshes of their own, and each method has one cutoff for them and the slab. Atoms count as bonded within 1.22 times the sum of their covalent radii plus 0.1 Å, and hollows of different stacking aren't told apart. Wavenumbers are with the slab held still, so by the reduced mass the stretch of a bond to one of its atoms is too low, by up to about half where that atom is much the lighter.", "search": "The learned potential PET-MAD relaxed 112 starts, which were made by docking it at random sites. It then tried 64 changes to the lowest. Another learned potential relaxed 144 more starts. DFT relaxed 2 of the proposed structures.", "known_errors": ["Against 9 binding energies of H, O and small molecules on Ru, Rh and Ir, derived from measurements, the mean absolute error was 0.33 eV (29% of the mean size) in rev-vdW-DF2, 0.49 (43%) in r²SCAN+rVV10, 0.33 (29%) in optB88-vdW and 0.29 (25%) in RPBE. In rev-vdW-DF2, all of them were too strong. RPBE's error is mostly that of NH₃ and two alkanes, which it binds too weakly or not at all. In rev-vdW-DF2, 7 differences between them of over 0.2 eV (0.61 on average) were 25% off, and 100% had the right sign. So rev-vdW-DF2 missed our pass mark (0.2 eV and 25%, with differences under 50% off and 85% right in sign). Trends between faces are barely tested. No measured case had a halogen, a precursor or a large ligand, or was on Mo or a compound.", "A random 75 early fragments were searched again, about three times as hard and from another seed. In rev-vdW-DF2 that found a state over 0.1 eV lower (3% of a mean formation energy) in 6 of them, by at most 0.8 eV. The larger ones among them had had about 50 to 65 starts on PET-MAD, where later ones have 112."], "first_starts_that_became_something_else_on_PET-MAD": {"C2H4* + OH*": 5}, "formation_energy_eV": {"reaction": "2 CH4(g) + H2O(g) → CH2CH2OH* + 2.5 H2(g)", "rev-vdW-DF2": 1.15, "r²SCAN+rVV10": 1.1, "optB88-vdW": 1.13, "RPBE": 2.41, "range": "1.31 eV, 91% of their mean size (0.05 eV without RPBE)", "signs": "agree"}, "in_rev-vdW-DF2": {"bonded": "C to 1 Ir; O to 1 Ir", "bonds_to_the_slab_Å": {"C1–Ir(s)": [2.13], "O7–Ir(s)": [2.22]}, "own_bonds_Å": {"C1–H2": 1.1, "C1–H3": 1.1, "C1–C4": 1.51, "C4–H5": 1.1, "C4–H6": 1.1, "C4–O7": 1.47, "O7–H8": 0.98}, "bader_charge_e": -0.06, "bader_charges_e": {"C1": -0.12, "H2": 0.0, "H3": 0.03, "C4": 0.42, "H5": 0.03, "H6": 0.04, "O7": -1.01, "H8": 0.56}, "work_function_eV": {"clean": 5.75, "with_it": 4.87}, "d_band_centre_of_the_bonded_atoms_when_clean_eV": -2.13, "largest_move_of_a_slab_atom_Å": 0.12, "wavenumbers_cm-1": "94 123 139 252 283 419 491 587 700 842 907 995 1061 1099 1210 1283 1334 1391 1417 2912 2930 2959 2980 3529", "poses_and_their_eV_above_it_on_the_structures_mesh": [["C to 1 Ir; O to 1 Ir", 0.0], ["C to 1 Ir", 0.46]], "structure_Å": "C1 0.00 0.00 2.24; H2 -0.15 -1.04 2.58; H3 -0.84 0.60 2.63; C4 1.28 0.57 2.82; H5 1.34 0.41 3.91; H6 1.38 1.64 2.61; O7 2.50 -0.03 2.25; H8 2.49 -0.99 2.42; Ir(s) -0.12 0.03 0.12; Ir(s) 2.64 0.04 0.04"}, "run_times": ["a search for a fragment's poses with the learned potential PET-MAD (104 atoms): 1,037 s on 16 vCPUs (AMD EPYC).", "relaxations with a learned potential, and not DFT (104 atoms): 26 s on one shared H100.", "rev-vdW-DF2 relaxation of a slab, 3 runs (96 to 104 atoms): 58 to 285 s each on 16 vCPUs (AMD EPYC).", "rev-vdW-DF2 single point on a slab, with a search for lower electronic states, 3 runs (96 to 104 atoms): 37 to 1,052 s each on 16 vCPUs (AMD EPYC).", "r²SCAN+rVV10 single point on a slab, with a search for lower electronic states, 2 runs (96 to 104 atoms): 276 to 473 s each on 16 vCPUs (AMD EPYC).", "optB88-vdW single point on a slab, with a search for lower electronic states, 2 runs (96 to 104 atoms): 70 to 176 s each on 16 vCPUs (AMD EPYC).", "RPBE single point on a slab, with a search for lower electronic states, 2 runs (96 to 104 atoms): 52 to 97 s each on 16 vCPUs (AMD EPYC).", "rev-vdW-DF2 force constants of an adsorbate by finite differences in the DFT code, 2 runs (104 atoms): 823 to 910 s each on 16 vCPUs (AMD EPYC)."]}